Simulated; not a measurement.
{"formula": "Co2GeO4", "space_group": "Fd-3m", "property": "band gap", "method": {"name": "HSE06, without phonons or spin–orbit coupling", "program": "dft", "known_error": "In our tests on 44 magnetic insulators of 3d metals, HSE06 missed the measured gap, mostly an edge of absorption, by 0.7 eV on average, and was usually too wide."}, "notes": ["Whether the gap is direct is judged in the zone of the magnetic cell, which is twice as large as the crystal's primitive cell and folds its bands.", "Excitations within a partly filled d shell can absorb light far below this gap.", "The remaining notes are on the crystal's structure and ground state.", "r²SCAN+U can choose the wrong magnetic order, or give one to a crystal that really has none."], "caution": "The crystal's structure or ground state is in some doubt; see the notes after the results.", "values": {"band_gap_eV": 3.3, "gap_type": "direct", "least_direct_gap_eV": 3.3, "sizes_of_the_largest_moments_within_atomic_spheres_μB": {"Co": 2.63, "O": 0.1}}, "measured": ["The measured optical gap is 3.16 eV, at an unstated temperature, by diffuse reflectance spectroscopy, taken here to be of the form with space group Fd-3m (Pramanik et al., Physical Review B, 2019).", "A measured optical gap includes the effect of vibrations, which usually narrow it, by as much as 1 eV in the widest gaps. The exciton's binding lowers it too, and only some calculations include that. It can lie above a calculated one where the gap is indirect or forbidden, or where it is read from a Tauc plot, which depends on the kind of transition that is assumed.", "Measured: ordered moment 3.2 μB (spinel, for Co, neutron diffraction).", "Measured: ordered moment 3.2 μB (cubic, for Co, 4.2 K)."], "structure": {"origin_choice": 2, "cell": {"a": 8.335}, "sites": [["Co", "16c", 0, 0, 0], ["Ge", "8b", 0.375, 0.375, 0.375], ["O", "32e", 0.2517, 0.2517, 0.2517]], "relaxed_in": "r²SCAN+U (U = 2.3 eV on Co)", "starting_structure": "a calculated one from the Materials Project"}, "ground_state": {"method": "r²SCAN+U", "program": "dft", "energy_above_hull_meV_per_atom": 0, "band_gap_eV": 2.32, "magnetic_order": "antiferromagnetic"}, "notes_on_the_results": {"notes": ["The remaining notes are on the crystal's structure and ground state.", "One compound that might be among its lowest competing phases, Co₂₉Ge₁₃O₅₆ (from the Materials Project, space group R3, with 98 atoms in its primitive cell), went uncalculated, so the energy above the hull may be too low."]}, "run_times": {"this_property": ["HSE06 single point with band energies (28 atoms, 24 k-points, bands at 1 k-point, spin-polarised): 31 min on 16 vCPUs (AMD EPYC)."]}}